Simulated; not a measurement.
{"material": "amorphous Fe₄₈P₂₅Co₂₂Si₅", "nominal_atomic_percent": {"Co": 22.0, "Fe": 48.0, "P": 25.0, "Si": 5.0}, "how_its_cells_were_made": "The learned potential PET-OMat-S 1.0 cooled 4 melts of about 100 atoms (starting temperature 1500 to 1700 K) at 16 to 19 K/ps, with its pressure corrected to DFT's, to 45% of their starting temperature, and then to 300 K in a few ps. VASP, in r²SCAN at one k-point, with collinear spin from a ferromagnetic start, then relaxed each glass's atoms and volume at 0 K. So fast a quench leaves more disorder than a real glass has, and the composition may really crystallise or unmix.", "cell": "Number 2 of 4. One cell's values scatter about the glass's.", "atoms_in_the_cell": {"Co": 22, "Fe": 49, "P": 26, "Si": 5}, "structure": {"method": "A learned potential's quench, relaxed in r²SCAN by VASP.", "cubic_cell_side_angstrom": 10.534, "positions_angstrom": {"Co": [[10.05, 3.16, 4.4], [5.2, 6.19, 5.04], [9.78, 2.37, 0.57], [4.84, 2.06, 4.17], [4.79, 4.04, 8.45], [6.77, 5.33, 7.11], [4.14, 9.39, 4.28], [1.29, 1.08, 5.95], [9.96, 9.25, 1.65], [0.55, 5.32, 7.16], [4.34, 3.22, 1.78], [2.74, 8.55, 8.68], [2.69, 4.03, 6.92], [8.9, 5.93, 5.77], [9.73, 3.8, 8.83], [0.48, 7.12, 5.24], [0.37, 9.46, 9.03], [9.84, 7.53, 7.76], [0.49, 4.1, 2.24], [6.77, 0.74, 9.29], [3.02, 6.04, 8.44], [3.15, 7.94, 2.16]], "Fe": [[8.09, 9.84, 4.93], [9.11, 7.58, 3.6], [8.7, 0.97, 2.67], [2.45, 0.15, 10.08], [5.61, 3.32, 6.09], [6.8, 0.96, 6.59], [7.96, 7.9, 0.95], [7.7, 5.91, 2.3], [2.25, 2.27, 3.6], [0.35, 1.44, 8.89], [8.45, 3.47, 2.39], [4.6, 10.09, 8.38], [8.91, 10.38, 10.23], [10.24, 6.55, 1.38], [1.62, 6.22, 3.3], [8.24, 4.94, 0.05], [6.28, 2.01, 2.21], [6.42, 8.06, 3.46], [4.35, 8.06, 6.59], [6.27, 4.08, 3.86], [1.98, 2.27, 0.79], [3.78, 4.28, 4.57], [5.21, 7.42, 8.79], [3.92, 0.77, 2.23], [1.62, 10.39, 2.19], [4.55, 5.82, 2.58], [4.58, 5.31, 0.1], [6.63, 10.14, 1.19], [7.77, 9.39, 7.7], [7.42, 3.16, 8.2], [2.67, 6.23, 5.8], [6.21, 0.19, 3.7], [2.87, 1.94, 8.36], [2.11, 5.52, 0.71], [6.27, 3.2, 10.37], [1.71, 4.06, 9.27], [9.94, 10.22, 6.92], [7.56, 2.1, 4.56], [0.15, 9.63, 4.3], [7.64, 7.2, 9.1], [4.55, 1.27, 10.47], [0.88, 6.58, 9.52], [6.97, 7.63, 6.31], [5.64, 7.37, 1.0], [2.15, 9.07, 6.04], [1.51, 8.45, 0.45], [9.42, 2.27, 6.72], [4.32, 0.52, 6.2], [4.23, 9.28, 0.17]], "P": [[9.24, 8.29, 5.86], [6.21, 4.45, 1.64], [3.14, 2.36, 5.66], [1.51, 7.32, 7.33], [3.65, 3.37, 10.18], [10.53, 4.49, 0.2], [5.95, 9.52, 5.68], [4.47, 5.47, 6.88], [3.41, 7.2, 10.4], [9.68, 7.99, 10.08], [8.08, 3.83, 5.89], [3.56, 7.32, 4.21], [8.11, 9.39, 2.74], [0.36, 0.41, 0.44], [4.9, 9.27, 2.29], [0.91, 8.19, 2.78], [9.62, 1.01, 4.97], [1.97, 10.46, 7.79], [6.36, 5.34, 9.31], [6.49, 9.12, 9.74], [0.77, 3.1, 7.41], [8.87, 5.57, 8.0], [2.3, 0.02, 4.28], [8.65, 1.03, 8.28], [7.22, 6.16, 4.44], [7.73, 1.65, 0.54]], "Si": [[2.64, 4.28, 2.58], [1.28, 4.49, 4.96], [0.23, 1.9, 2.59], [5.26, 1.89, 8.11], [9.74, 5.33, 3.6]]}}, "density": {"method": "The volume that VASP's r²SCAN gave after the learned potential's quench.", "known_error": "Against 31 measured amorphous metals it was 3% high on average, and its root-mean-square error in a change was 9%.", "g_per_cm3": 7.07}}